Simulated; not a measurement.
{"property": "adsorption energy", "adsorbate": "CF2", "adsorbate_name": "difluorocarbene", "adsorbate_formula": "CF2", "surface": "bare Ag(111)", "series": ["Adsorption of CF2 on the close-packed faces of bare metals, changing the metal"], "definition": "The energy of the slab with one adsorbate, less those of the relaxed clean slab and the free adsorbate, so that a negative one means binding. It has no zero-point, thermal or spin–orbit term.", "method": "Plane-wave PAW DFT, with a dipole correction and Gaussian smearing of 0.2 eV, extrapolated to none. r²SCAN+rVV10 relaxed the slabs at a cutoff of 570 eV with a shifted 2×2 mesh, and their energies are single points with a shifted 4×4 mesh. rev-vdW-DF2 and vdW-DF2 each relaxed the lowest structure and its references again, with no search of its own (so a looser form may be lower in it) and with the slab scaled to its own lattice, at 510 eV (570 for vdW-DF2). The free adsorbate is in a box, at Γ with 0.01 eV of smearing. The DFT code's cutoffs are the middle of a smooth edge, and its single points have its search for lower electronic states. The slab's runs have no spin.", "slab": "The slab was cut from the bulk crystal, with 4 atomic layers. The lowest 2 are held at the bulk's places. Its cell has 64 Ag, and one adsorbate on one side, which is 0.87 per nm².", "search": "The learned potential PET-MAD with D3 and another learned potential proposed poses from 208 starts and 24 further moves. DFT took a few steps in 10 trials, and went on to relax 3. The search was for the whole molecule, and didn't look for its reactions, whose products may lie much lower. Starts were put in contact, so a barrier may lie between the gas and a structure here.", "known_errors": "Against 21 measured energies of atoms, CH₃, CO and NO on late transition metals, most at a higher coverage than ours, r²SCAN+rVV10 failed our check. It missed them by 0.55 eV on average (23% of their mean), always binding too strongly, and changes between like cases by 0.14 eV (38%). The other methods' errors in the energies were 20% in rev-vdW-DF2, 8% in vdW-DF2 and 8% in RPBE. For CO and NO alone r²SCAN+rVV10's error was 51%, and it put CO on another site on 4 of 5 metals where it is measured on top. None of those adsorbates had F. Against the RPA on its own structures, on Cu, Ru, Mo and TiN, r²SCAN+rVV10 bound molecules more strongly by 0.42 eV on average (44%, in 38 cases), and atoms and radicals by 0.45 eV (12%, in 17). rev-vdW-DF2 did so by 21% and 13%. In 70 random cases, two searches that were at least as thorough as this one differed by over 0.05 eV in five (by up to 1.2 eV, or about 50%), and in a sixth only one of them found a minimum with the molecule whole. So a lower structure is missed in a few per cent or more. In 25 cases, 1.3 to 2 times the area moved the energy by 0.02 eV on average (1%), and 0.19 at most. On ten metallic faces two more held layers moved CO's and O's energies by 0.06 eV on average (2%), and by 0.13 at most.", "adsorption_energy_eV": {"r²SCAN+rVV10": -1.0, "rev-vdW-DF2": -0.85, "vdW-DF2": -0.55}, "agreement": "The 3 functionals agree on the sign. They span 0.45 eV, or 45% of r²SCAN+rVV10's value.", "in_r²SCAN+rVV10": {"geometry": {"about": "A bond here is a distance within 0.4 Å of the sum of two covalent radii, or 0.3 Å with H.", "binding": "Its C is bonded to 2 Ag of the surface.", "bonds_to_the_surface": {"adsorbate C (which had bonds to 2 F) to surface Ag": {"ang": [2.25, 2.25], "bond_index_ICOBI": [0.34, 0.34]}}, "height_of_its_lowest_C_over_the_outermost_Ag_ang": 1.78, "its_most_changed_bonds_free_and_adsorbed_ang": {"C–F": [[1.305, 1.336], [1.305, 1.336]]}, "angles_free_and_adsorbed_deg": {"at its bonded C": [[104.5], [105.2]]}, "largest_move_in_the_slab_but_for_H_ang": {"Ag": 0.09}, "shortest_distance_to_its_periodic_images_ang": 9.75}, "parts_of_the_energy_eV": {"straining_the_slab": 0.06, "straining_the_adsorbate": 0.05, "joining_the_two_in_those_shapes": -1.11}, "rVV10's_term_within_the_whole_eV": -0.21, "bader_charges_e": {"net_on_the_adsorbate's_atoms": -0.3, "at_its_closest_bonds_before_and_after": {"adsorbate C (which had bonds to 2 F)": [1.37, 1.05], "surface Ag": [-0.03, 0.07]}}, "dipole_of_the_free_adsorbate_debye": 0.68, "work_function_clean_and_covered_eV": [4.51, 4.62], "d_band_centre_of_the_clean_site_from_the_fermi_level_eV": {"Ag": -4.39}, "vibrations": {"about": "Harmonic and unscaled. The slab is fixed. Modes against the surface are rough, and those under 100 cm⁻¹ aren't listed.", "free_per_cm": [1214, 1086, 669], "adsorbed_per_cm": [1046, 1035, 609, 285, 174, 173], "change_of_zero_point_energy_on_adsorption_eV": 0.04}, "other_relaxed_structures": [{"binding": "Its C is bonded to 1 Ag of the surface.", "closest_bonds": ["adsorbate C (which had bonds to 2 F) to surface Ag, 2.12 Å"], "energy_from_the_same_zero_eV": -0.86}], "structure": {"about": "In Å, from the slab's nearest atom, with z along the outward normal.", "cell_ang": [[11.53, 0.0, 0.0], [-5.765, 9.985, 0.0], [0.0, 0.0, 24.0]], "adsorbate": ["C 0.72 1.28 1.70", "F 1.63 0.75 2.52", "F -0.20 1.81 2.51"], "nearest_atoms_of_the_slab": ["Ag 0.00 0.00 0.00", "Ag 1.47 2.54 0.00", "Ag -1.50 2.56 -0.12", "Ag 2.95 -0.01 -0.13", "Ag -2.88 0.02 -0.09", "Ag 0.01 5.02 -0.09", "Ag 1.45 -2.48 -0.09", "Ag 4.34 2.52 -0.09", "Ag 1.45 0.86 -2.42", "Ag -1.41 0.85 -2.41"]}}, "as_the_other_functionals_relaxed_it": {"rev-vdW-DF2": {"lattice_longer_by_percent": 0.8, "bond_from_its_C_to_Ag_ang": 2.25}, "vdW-DF2": {"lattice_longer_by_percent": 6.2, "bond_from_its_C_to_Ag_ang": 2.34}}, "orbital_levels_from_the_vacuum_eV": {"about": "An empty level within 1.2 eV of the vacuum is left out.", "r²SCAN+rVV10": {"free_adsorbate": {"highest_filled": -7.59, "lowest_empty": -3.33}}}, "runs_below": "They are those on the slab with its adsorbate, and any that ran out of memory. The references' had like inputs, and are left out with their warnings. The first steps were stopped after six on purpose, which the DFT code can call a failure.", "run_times": ["relaxations with a learned potential, and not DFT (67 atoms): 20 s on one shared H100.", "search for poses with the learned potential PET-MAD-S 1.6.0 and D3 (67 atoms): 329 s on 16 vCPUs (Intel Xeon).", "r²SCAN+rVV10 first steps from several poses in the DFT code, 3 runs (67 atoms): 451 to 1,433 s each on 8 vCPUs (AMD EPYC, Intel Xeon).", "r²SCAN+rVV10 relaxation (67 atoms): 434 s on 8 vCPUs (Intel Xeon).", "r²SCAN+rVV10 forces at displaced structures, for vibrations, in the DFT code (67 atoms): 1,274 s on 8 vCPUs (AMD EPYC).", "r²SCAN+rVV10 single point, 2 runs (67 atoms): 231 to 504 s each on 16 vCPUs (AMD EPYC).", "rev-vdW-DF2 relaxation (67 atoms): 72 s on 8 vCPUs (Intel Xeon).", "rev-vdW-DF2 single point (67 atoms): 140 s on 16 vCPUs (Intel Xeon).", "vdW-DF2 relaxation (67 atoms): 152 s on 8 vCPUs (Intel Xeon).", "vdW-DF2 single point (67 atoms): 104 s on 16 vCPUs (AMD EPYC)."]}